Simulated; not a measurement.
{"formula": "Pd(O2)F2", "space_group": "P-1", "property": "relaxed structure and formation energy", "method": {"name": "r²SCAN+rVV10", "program": "dft", "known_error": "On layered crystals in our tests, it missed measured formation enthalpies by 0.08 eV per atom and volumes by 1.9% on average; but in 131 F-rich crystals, r²SCAN+rVV10, mostly without a U, made every volume smaller than the measured one, by 6% on average. Its competing phases and elements may have used any of our builds. Put on one zero, their energies agreed within 0.13 meV per atom in nine of ten, but about one magnetic run in fifty ended in another state."}, "notes": ["A learned potential took the relaxation's first steps, and DFT finished it. No distortion of lower symmetry was looked for, except any that an order of spins or orbitals brings, so the crystal may be unstable against one.", "The hull is built from a list of measured and predicted phases of these elements, in the same method. Most of those were relaxed by a learned potential and then loosely by DFT, which in a few left the potential's cell as it was.", "In our tests the cohesive energies of 22 transition metals missed by 0.4 eV per atom on average, and a compound carries its elements' errors in proportion.", "A label such as O1 counts that element's sites, in the structure's order.", "The formation energy is relative to fcc Pd (ferromagnetic in r²SCAN+rVV10, unlike the real metal; the moments lower that metal by about 10 meV per Pd atom), O₂ molecules and F₂ molecules.", "Our list of phases has no other structure of this formula, so none was compared.", "In our tests on compounds of Rh, Ir, Pd, Pt or Au with oxygen or a halogen, the gap in r²SCAN+rVV10 was typically 30 to 50% narrower than HSE06's, which may itself be too wide."], "values": {"formation_energy_eV_per_atom": -0.886, "energy_above_hull_meV_per_atom": 38, "cohesive_energy_eV_per_atom": 3.27, "band_gap_eV": 1.18, "gap_is_direct": false, "least_direct_gap_eV": 1.25, "density_g_per_cm3": 4.78, "volume_Å3_per_atom": 12.24, "magnetic_order": "none", "dimensions_of_bonding": 2, "is_polar": false, "nearest_neighbours_Å": {"O–O": 1.28, "Pd–O": 1.97, "Pd–F": 2.0}, "neighbours": {"Pd": "2 O at 1.97 Å and 4 F (2 at 2.00, 1 at 2.10 and 1 at 2.11 Å) [PdO₂F₄ octahedron, angles 79 to 99°]", "O1": "1 O at 1.28 Å and 1 Pd at 1.97 Å (O–O–Pd 112°)", "O2": "1 O at 1.28 Å and 1 Pd at 1.97 Å (O–O–Pd 113°)", "F1": "2 Pd at 2.00 and 2.10 Å (101° apart)", "F2": "2 Pd at 2.00 and 2.11 Å (100° apart)"}, "shortest_distances_of_other_pairs_Å": {"Pd–Pd": 3.15}, "lowest_mixture_of_other_formulas": [{"formula": "Pd2O2F3", "space_group": "C2/c", "share_of_atoms": 0.467, "formation_energy_eV_per_atom": -1.083, "structure_is_by_analogy": true}, {"formula": "O2", "space_group": "C2/m", "share_of_atoms": 0.267, "formation_energy_eV_per_atom": -0.068, "structure_is_from": "the Materials Project"}, {"formula": "PdF3", "space_group": "R-3", "share_of_atoms": 0.267, "formation_energy_eV_per_atom": -1.502, "structure_is_from": "our own calculations"}], "energy_above_that_mixture_meV_per_atom": 38}, "structure": {"cell": {"a": 4.662, "b": 5.379, "c": 5.635, "alpha": 69.4, "beta": 87.44, "gamma": 68.46}, "sites": [["Pd", "2i", 0.0191, 0.1865, 0.1576], ["O", "2i", 0.1835, 0.6844, 0.5704], ["O", "2i", 0.3113, 0.8507, 0.4297], ["F", "2i", 0.2237, 0.0444, 0.8658], ["F", "2i", 0.2573, 0.4346, 0.1363]], "relaxed_in": "r²SCAN+rVV10", "before_relaxation": {"source": "a calculated one from the Alexandria database", "space_group": "P-1", "cell": {"a": 5.083, "b": 5.572, "c": 5.786, "alpha": 68.66, "beta": 87.16, "gamma": 69.39}, "sites": [["Pd", "2i", 0.0153, 0.1871, 0.1545], ["O", "2i", 0.1815, 0.6914, 0.5745], ["O", "2i", 0.2897, 0.8616, 0.4272], ["F", "2i", 0.2078, 0.0465, 0.8661], ["F", "2i", 0.2374, 0.4353, 0.1334]]}}, "notes_on_the_results": {"notes": ["Through its 2 O and 4 F, Pd shares edges with 2 Pd.", "The strongest bonds, judged by their lengths, form layers, and the shortest contact between those is O–F at 2.78 Å.", "No moments survive from a start with parallel spins.", "The band gap is indirect, from a point near k = (−0.37, 0.17, 0.19) to a point near k = (0.38, 0.26, 0.13). The least direct gap lies at a point near k = (0.41, 0.23, 0.13). Here k is in the reciprocal axes of the conventional cell."]}, "run_times": {"relaxation_and_ground_state": ["The learned potential PET-MAD, first guess at the structure, which DFT may not use (10 atoms): 20 s on 4 vCPUs (AMD EPYC).", "r²SCAN+rVV10 single point (10 atoms, 80 k-points, spin-polarised): 11 s on 16 vCPUs (AMD EPYC).", "r²SCAN+rVV10 relaxation, 2 runs (10 atoms): 9 s (336 k-points, 2 steps) and 12 s (80 k-points, 11 steps) on 16 vCPUs (AMD EPYC).", "r²SCAN+rVV10 single point with band energies (10 atoms, 80 k-points, bands at 276 k-points): 7 s on 16 vCPUs (AMD EPYC).", "r²SCAN+rVV10 single point with band energies, 2 runs (10 atoms, 80 k-points): 8 s (bands at 15 k-points) and 10 s (bands at 31 k-points) on 4 vCPUs (AMD EPYC).", "Together these used 13 vCPU-minutes."]}}